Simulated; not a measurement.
{"formula": "La4Si2O7S3", "space_group": "I4_1/amd", "property": "point defect", "of": {"defect": "Zr on La's site", "site": ["La", "16h", 0, 0.0124, 0.3424]}, "method": {"name": "HSE06 supercell at one k-point, with the atoms held where r²SCAN left them after a search in PBEsol, and corrected for its size", "program": "VASP 6.6.1, with our DFT code for the band gap and the permittivities, and pydefect 0.10.1 for the correction"}, "notes": ["VASP then ran HSE06 on five of the defect's structures and on the perfect cell, with the atoms held. Those are the states that were stable in r²SCAN or might become so, with any other spin that lay lowest in PBEsol but that neither of the two could hold, and the hybrid hasn't tested any other charge. The valence-band top is the perfect cell's highest level, moved by r²SCAN's step from its k-point to the true top, and the gap of 3.7 eV is HSE06's by our DFT code.", "Each charge's spin was chosen at a k-point that splits degenerate levels, and in PBEsol unless another came close there, so a higher one may be the true one. Only the nearest neighbours are listed, so longer bonds may be left out.", "The remaining notes are on the crystal's structure and ground state.", "The gap in r²SCAN is typically 20 to 30% too narrow, by our tests."], "caution": "Some of these results are doubtful; see the notes after them.", "structure": {"origin_choice": 2, "cell": {"a": 12.159, "c": 14.443}, "sites": [["La", "16g", 0.1709, 0.4209, 0.875], ["La", "16h", 0, 0.0124, 0.3424], ["Si", "16h", 0, 0.1266, 0.0977], ["O", "8e", 0, 0.25, 0.1435], ["O", "16h", 0, 0.0264, 0.1742], ["O", "32i", 0.1164, 0.11, 0.044], ["S", "4a", 0, 0.75, 0.125], ["S", "4b", 0, 0.25, 0.375], ["S", "16f", 0.3506, 0, 0]], "relaxed_in": "r²SCAN", "starting_structure": "a measured one from the Crystallography Open Database"}, "values": {"host_band_gap_eV": 3.74, "stable_charges": [2, 1, 0, -1], "transition_levels": [{"charges": "+2/+1", "above_valence_band_eV": 0.01, "below_conduction_band_eV": 3.73}, {"charges": "+1/0", "above_valence_band_eV": 2.74, "below_conduction_band_eV": 1.01}, {"charges": "0/-1", "above_valence_band_eV": 3.06, "below_conduction_band_eV": 0.68}]}, "ground_state": {"method": "r²SCAN", "program": "our DFT code", "energy_above_hull_meV_per_atom": 0, "magnetic_order": "none"}, "notes_on_the_results": {"notes": ["Charges from +2 to −3 were calculated, in a supercell of 64 atoms whose images lie 11.2 Å apart. There, at one mean-value k-point, away from Γ, VASP relaxed 22 defect structures with PBEsol, and then, with r²SCAN, the best at each charge that the defect held. A relaxation stops, often at its first step in the second functional, once it is predicted to gain under 4 meV more in the first or 8 meV in the second, and that gain is counted. One that runs out of steps may have up to 50 meV left. The size correction (after Kumagai and Oba) uses a static permittivity of 17.3 to 18.4 by axis. Of two sites it is on the one that is lowest at a charge of +1, by 0.04 eV in PBEsol. Its other charges were started only there, and on another site its levels may differ.", "As the Fermi level rises through the gap, the defect's charge goes from +2 to +1, then 0, then −1. (+2/+1) lies 0.01 eV above the valence-band top and 3.73 eV below the conduction-band bottom. (+1/0) lies 2.74 eV above the valence-band top and 1.01 eV below the conduction-band bottom. (0/−1) lies 3.06 eV above the valence-band top and 0.68 eV below the conduction-band bottom.", "Counting from the valence-band top, the study from r²SCAN's energies, in the same gap, has (+1/0) at 2.76 eV; (0/−1) at 2.96 eV.", "At a charge of +1, it has 3 O at 2.21 to 2.26 Å and 3 S at 2.59 to 2.63 Å, where La had 3 O at 2.44 to 2.56 Å and 3 S at 2.92 Å. At a charge of 0, with one unpaired electron and 86% of the atoms' spin on one Zr, it has 2 O at 2.23 to 2.43 Å and 4 S at 2.58 to 2.84 Å, where La had 3 O at 2.44 to 2.56 Å and 3 S at 2.92 Å (of which 1 O is now 3.45 Å away), and lies 0.6 Å off the site. At a charge of +2, with one unpaired electron and 57% of the atoms' spin on one S, it has 3 O at 2.19 Å and 3 S at 2.63 to 2.66 Å, where La had 3 O at 2.44 to 2.56 Å and 3 S at 2.92 Å. At a charge of −1, with two unpaired electrons and 80% of the atoms' spin on one Zr, it has 2 O at 2.36 to 2.41 Å and 4 S at 2.61 to 3.08 Å, where La had 3 O at 2.44 to 2.56 Å and 3 S at 2.92 Å (of which 1 O is now 3.55 Å away), and lies 0.7 Å off the site.", "At a charge of +2, HSE06 leaves a force of 0.7 eV/Å, net of any in the perfect cell, on an atom, so that state might gain up to some tenths of an eV by relaxing.", "Where Zr has a partly filled d or f shell, its levels are less sure, since its structures and spins come from semilocal functionals, and a hybrid too can misplace such a shell. Much of the conduction-band bottom lies on La, whose 4f levels r²SCAN misplaces, so the defect's levels are less sure than usual. That near the valence-band top, and at so high a charge, (+2/+1) may not lie in the gap at all, given the error of the correction for the cell's size.", "In the study in r²SCAN, the last hole at a charge of +2 is bound hardly more deeply, if at all, than one that traps itself in the perfect crystal, which gains 0.75 eV with its self-interaction avoided. So it may belong or pass to the host, and that charge may not be stable. HSE06 often makes so wide a gap too narrow, by a few tenths of an eV or, in the widest, by over 2 eV, so levels may lie further from one edge or both than is given, and one just inside the true gap may be missed."], "on_the_method": {"known_error": "Twenty donors' levels were 0.13 eV from measured ones on average, but the eight deeper than 0.1 eV were 0.3 off and the worst 1.2."}}, "run_times": {"this_property": ["Our DFT code, r²SCAN single point (64 atoms, 2×2×2 k-mesh): 18 s on 4 vCPUs (AMD EPYC 9R45).", "Our DFT code, HSE06 single point with band energies (64 atoms, 2×2×2 k-mesh, bands at 1 k-point): 7.5 min on 32 vCPUs (Intel Xeon).", "Our DFT code, r²SCAN single point with band energies (64 atoms, 16 k-points, bands at 4 k-points): 15 s on 16 vCPUs (Intel Xeon).", "Our DFT code, r²SCAN DFPT Γ-point phonons, permittivity and Born charges with their ground state (64 atoms, 16 k-points, further k-points of its own for the field's response): 5.3 min on 16 vCPUs (AMD EPYC).", "pydefect, finite-size charge corrections, 28 runs: 2 to 3 s each on 4 vCPUs, summing to 62 s.", "Its runs, timed or not, include those on the perfect crystal, and the semilocal search for the defect's structures."]}}